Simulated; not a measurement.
{"formula": "Hf3Ir2Zn", "space_group": "Cmmm", "property": "Mössbauer parameters", "of": {"nucleus": "193Ir"}, "method": {"name": "r²SCAN", "program": "dft", "known_error": "These runs use's own PAW data, which differ from the ground state's."}, "notes": ["Spin–orbit coupling is left out, which can move the gradients at and beside Hf and Ir. In our tests it moved some heavy elements' by next to nothing, and Bi's in Bi₂Se₃ by over half."], "structure": {"cell": {"a": 4.52, "b": 13.539, "c": 3.428}, "sites": [["Hf", "2a", 0, 0, 0], ["Hf", "4i", 0, 0.3314, 0], ["Ir", "4j", 0, 0.1652, 0.5], ["Zn", "2c", 0.5, 0, 0.5]], "relaxed_in": "r²SCAN", "starting_structure": "a calculated one from the Alexandria database"}, "values": {"sites": {"Ir": {"isomer_shift_mm_per_s": 1.53, "quadrupole_splitting_mm_per_s": 1.07, "Vzz_1e21_V_per_m2": 6.9, "asymmetry": 0.13, "Vzz_axis": "along c"}}}, "ground_state": {"method": "r²SCAN", "program": "dft", "energy_above_hull_meV_per_atom": 77, "magnetic_order": "none"}, "notes_on_the_results": {"notes": ["The parameters are for atoms at rest. Velocities are for the γ ray of 73 keV. The splitting has the sign of eQVzz, for the ground level's tabulated quadrupole moment Q of +751 mb (Stone, IAEA, INDC(NDS)-0833, 2021).", "By Löwdin's projections in the DFT code, Ir's d orbitals hold 8.00 electrons, and dxy + dx²−y² − (dxz + dyz)/2 − dz² is −0.06, with z along the axis of Vzz. These counts move charge from anions to cations, so they compare only between sites with like neighbours, and to about 0.03 electron. A positive imbalance makes Vzz more positive, but uneven p orbitals, which aren't counted, often outweigh it.", "The isomer shift is against Ir metal, from the density at the nucleus by a straight line that is fitted to the measured shifts of 7 sites. So few sites make the known error itself unsure, and five of them are complex ions, which we calculated in salts of our own choice."]}, "run_times": {"this_property": ["r²SCAN single point with electric field gradients (6 atoms, 3,900 k-points): 87 s on 4 vCPUs (Intel Xeon).", "r²SCAN single point with electric field gradients on a coarser k-mesh as a check (6 atoms, 1,800 k-points): 87 s on 4 vCPUs (Intel Xeon).", "r²SCAN single point (6 atoms, 864 k-points): 39 s on 4 vCPUs (AMD EPYC).", "Together these used 14 vCPU-minutes."]}}